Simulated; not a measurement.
{"formula": "PbCu4(AsO4)3", "space_group": "P-1", "property": "relaxed structure and formation energy", "method": {"name": "r²SCAN", "program": "our DFT code", "known_error": "On oxides and halides in our tests, it missed measured formation enthalpies by 0.07 eV per atom and volumes by 1% on average. Its competing phases and elements may have used any of our builds. Put on one zero, their energies agreed within 0.13 meV per atom in nine of ten, but about one magnetic run in fifty ended in another state."}, "notes": ["The values with spin–orbit coupling rest on a further run, with no atom moved and the spins started along c. All the others leave it out. In our tests on six compounds, our DFT code and VASP differed by 0.01 eV per atom on average in the coupling's effect on the formation energy.", "The hull is built from a list of measured and predicted phases of these elements, in the same method. Most of those were relaxed by a learned potential and then loosely by DFT, which in a few left the potential's cell as it was.", "In our tests the cohesive energies of 22 transition metals missed by 0.4 eV per atom on average, and a compound carries its elements' errors in proportion.", "Without spin–orbit coupling, which lowers free atoms of Tl, Pb, Bi and Po, the cohesive energy is too high.", "The states at the Fermi level are averaged over about 0.1 eV.", "A label such as Cu1 counts that element's sites, in the structure's order.", "The formation energy is relative to fcc Pb, fcc Cu, black As (not its usual form) and O₂ molecules.", "Our list of phases has no other structure of this formula, so none was compared.", "r²SCAN binds monovalent Cu in oxides too weakly against divalent Cu and the metal, by about 0.1 eV for each Cu atom in our test against measurement. So it makes Cu₂O unstable against CuO and Cu, though the real one is stable.", "Without a U, r²SCAN can turn an insulating oxide or halide with moments into a metal.", "r²SCAN can give a metal moments that are too large, or that the real one lacks, and can choose the wrong order."], "caution": "Some of these results are doubtful; see the notes after them.", "values": {"formation_energy_eV_per_atom": -1.139, "energy_above_hull_meV_per_atom": 3, "cohesive_energy_eV_per_atom": 4.19, "band_gap_eV": 0.0, "states_at_fermi_level_per_eV_per_atom": 0.13, "unenhanced_sommerfeld_coefficient_mJ_per_K2_per_mol_of_atoms": 0.3, "density_g_per_cm3": 5.85, "volume_Å3_per_atom": 12.46, "magnetic_order": "ferrimagnetic", "kind_of_order_is_decided_in_this_method": false, "net_moment_μB_per_formula_unit": 2.0, "formation_energy_with_spin_orbit_eV_per_atom": -1.12, "band_gap_with_spin_orbit_eV": 0.0, "states_at_fermi_level_with_spin_orbit_per_eV_per_atom": 0.13, "dimensions_of_bonding": 3, "is_polar": false, "nearest_neighbours_Å": {"As–O": 1.68, "Cu–O": 1.87, "Pb–O": 2.5}, "neighbours": {"Pb": "8 O at 2.50 to 3.00 Å", "Cu1 and Cu2": "4 O at 1.90 to 1.98 Å [CuO₄ square, angles 86 to 94°]", "Cu3": "4 O (2 at 1.87 to 1.90, 1 at 2.31 and 1 at 2.68 Å, the nearest two 165° apart) and 2 Cu at 2.58 and 2.92 Å [CuO₄, with angles of 68 to 165°; 3 more O at 3.12 to 3.18 Å]", "Cu4 and Cu5": "5 O at 1.91 to 2.13 Å [distorted CuO₅ trigonal bipyramid]", "As1, As2 and As3": "4 O at 1.68 to 1.74 Å [AsO₄ tetrahedron, angles 102 to 119°]", "O1, O4, O9 and O12": "1 As at 1.68 to 1.70 Å, 1 Cu at 1.95 to 2.06 Å (As–O–Cu 112 to 129°) and 1 Pb at 2.53 to 2.71 Å", "O2, O3 and O8": "1 As at 1.71 to 1.74 Å and 2 Cu at 1.90 to 2.13 Å", "O5": "1 As at 1.68 Å and 2 Pb at 2.50 and 2.53 Å", "O6": "1 As at 1.70 Å and 2 Cu at 1.87 and 2.11 Å", "O7": "1 As at 1.72 Å, 2 Cu at 1.95 and 2.12 Å and 1 Pb at 3.00 Å", "O10": "1 As at 1.70 Å and 3 Cu (1 at 1.97, 1 at 2.31 and 1 at 2.68 Å)", "O11": "1 As at 1.68 Å, 1 Cu at 1.91 Å (As–O–Cu 129°) and 1 Pb at 2.94 Å"}, "shortest_distances_of_other_pairs_Å": {"Pb–Cu": 3.79, "Pb–Pb": 3.94}, "lowest_mixture_of_other_formulas": [{"formula": "Pb2Cu7(AsO4)6", "space_group": "P-1", "share_of_atoms": 0.975, "formation_energy_eV_per_atom": -1.171, "structure_is_from": "the Materials Project"}, {"formula": "Cu", "share_of_atoms": 0.025}], "energy_above_that_mixture_meV_per_atom": 3}, "structure": {"cell": {"a": 5.233, "b": 8.369, "c": 11.41, "alpha": 89.97, "beta": 89.56, "gamma": 93.88}, "sites": [["Pb", "2i", 0.0012, 0.456, 0.1697], ["Cu", "1a", 0, 0, 0], ["Cu", "1g", 0, 0.5, 0.5], ["Cu", "2i", 0.228, 0.9582, 0.521], ["Cu", "2i", 0.4645, 0.9182, 0.8207], ["Cu", "2i", 0.4897, 0.2884, 0.6678], ["As", "2i", 0.0151, 0.9007, 0.2672], ["As", "2i", 0.4653, 0.3365, 0.39], ["As", "2i", 0.4624, 0.2714, 0.948], ["O", "2i", 0.135, 0.2842, 0.736], ["O", "2i", 0.1707, 0.9744, 0.1447], ["O", "2i", 0.2007, 0.9678, 0.6868], ["O", "2i", 0.2167, 0.6085, 0.6175], ["O", "2i", 0.2284, 0.3911, 0.9841], ["O", "2i", 0.2572, 0.8928, 0.3649], ["O", "2i", 0.2942, 0.5049, 0.3932], ["O", "2i", 0.3146, 0.0835, 0.9173], ["O", "2i", 0.3285, 0.752, 0.9431], ["O", "2i", 0.3763, 0.2242, 0.5096], ["O", "2i", 0.3735, 0.2441, 0.2651], ["O", "2i", 0.3791, 0.6601, 0.1751]], "relaxed_in": "r²SCAN", "before_relaxation": {"source": "a calculated one from the Materials Project", "space_group": "P-1", "cell": {"a": 5.303, "b": 8.563, "c": 11.52, "alpha": 90.47, "beta": 90.1, "gamma": 93.75}, "sites": [["Pb", "2i", 0.0025, 0.4591, 0.1689], ["Cu", "1a", 0, 0, 0], ["Cu", "1g", 0, 0.5, 0.5], ["Cu", "2i", 0.2277, 0.9498, 0.5233], ["Cu", "2i", 0.4657, 0.9189, 0.8205], ["Cu", "2i", 0.4834, 0.295, 0.6687], ["As", "2i", 0.0184, 0.9029, 0.2681], ["As", "2i", 0.4586, 0.3396, 0.3894], ["As", "2i", 0.4607, 0.2706, 0.9492], ["O", "2i", 0.1329, 0.2814, 0.737], ["O", "2i", 0.1752, 0.9744, 0.1443], ["O", "2i", 0.1971, 0.9631, 0.6865], ["O", "2i", 0.2214, 0.6042, 0.6185], ["O", "2i", 0.2259, 0.3908, 0.9859], ["O", "2i", 0.2645, 0.8946, 0.3671], ["O", "2i", 0.2839, 0.5086, 0.3882], ["O", "2i", 0.3114, 0.0819, 0.9173], ["O", "2i", 0.3249, 0.7515, 0.9411], ["O", "2i", 0.3641, 0.2336, 0.5114], ["O", "2i", 0.3658, 0.2428, 0.2641], ["O", "2i", 0.3818, 0.6595, 0.1745]]}}, "notes_on_the_results": {"notes": ["DFT reaches this structure both by itself and after a learned potential has taken the relaxation's first steps. No distortion of lower symmetry was looked for, except any that an order of spins or orbitals brings, so the crystal may be unstable against one.", "Through its 8 O, Pb shares edges with 1 Pb, 2 Cu and 1 As, and corners with 3 Cu and 6 As. Through its 4 to 5 O, each Cu shares edges with 0 to 2 Pb and 0 to 2 Cu, and corners with 0 to 2 Pb, 2 to 4 Cu (Cu–O–Cu 107 to 131°) and 4 to 5 As. Through its 4 O, As1 shares corners with 1 Pb and 7 Cu. Through its 4 O, As2 shares an edge with 1 Pb, and corners with 1 Pb and 7 Cu. Through its 4 O, As3 shares corners with 4 Pb and 4 Cu.", "The relaxed crystal is itself among the listed phases, one from the Materials Project, and the Materials Project or the COD lists a sample in its space group.", "The magnetic order is undecided, since the lowest states are too close to rank with confidence.", "The gap depends on the order: in r²SCAN and on the same k-points, another state, with opposed spins and no net moment, has a gap of 0.21 eV.", "Its Fermi level lies about 0.7 eV below a gap of about 1.2 eV, with 6 holes between them for every 40 atoms."]}, "run_times": {"relaxation_and_ground_state": ["The learned potential PET-MAD, first guess at the structure, which DFT may not use (40 atoms): 25 s on 4 vCPUs (AMD EPYC).", "Our DFT code, r²SCAN single point, 73 runs: from 16 s (40 atoms, 60 k-points, light settings) to 5.1 min (40 atoms, 180 k-points, spin-polarised) on 16 vCPUs (AMD EPYC), summing to 73 min.", "Our DFT code, r²SCAN relaxation, 5 runs (spin-polarised): from 63 s (40 atoms, 36 k-points, 6 steps) to 1.9 min (40 atoms, 84 k-points, 7 steps) on 16 vCPUs (AMD EPYC), summing to 6.9 min.", "Our DFT code, r²SCAN single point with band energies, 2 runs (40 atoms, 180 k-points, spin-polarised): 2.8 min (bands at 53 k-points) and 3.6 min (bands at 250 k-points) on 16 vCPUs (AMD EPYC).", "Our DFT code, r²SCAN single point with density of states (40 atoms, 36 k-points, 288-point k-mesh for the density of states, spin-polarised): 5.6 min on 16 vCPUs (AMD EPYC).", "Our DFT code, r²SCAN+SOC single point with density of states (40 atoms, 36 k-points, 288-point k-mesh for the density of states): 50 min on 16 vCPUs (AMD EPYC).", "Together these used 38 vCPU-hours."]}}